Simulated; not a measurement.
{"formula": "Sr4(CN2)N2", "space_group": "Pnma", "property": "electronic permittivity and Born charges", "method": {"name": "HSE06 perturbation theory, with the ions held, on the structure from r²SCAN", "program": "dft", "known_error": "In our tests of HSE06 on 19 crystals without moments, the electronic permittivity was typically 2% from the measured one, and at worst 35% too low."}, "notes": ["The indices and the reflectance, at normal incidence, hold well below the gap and above the vibrations, and the polarisability is by Clausius and Mossotti's relation. A single permittivity is a mean over directions, and the single index and the reflectance follow from the mean electronic permittivity. The principal indices are listed lowest first, and the birefringence is their spread.", "Tensors have x along a and y in the plane of a and b, and a Born tensor is that of the atom at its site's listed position, with a row for each direction of the field. An element's sites are numbered in the structure's order.", "The structure's stability wasn't tested in HSE06.", "The remaining notes are on the crystal's structure and ground state.", "The gap in r²SCAN is typically 20 to 30% too narrow, by our tests."], "structure": {"cell": {"a": 12.27, "b": 3.815, "c": 14.417}, "sites": [["Sr", "4c", 0.0946, 0.25, 0.185], ["Sr", "4c", 0.1591, 0.25, 0.7607], ["Sr", "4c", 0.3752, 0.25, 0.4674], ["Sr", "4c", 0.3866, 0.25, 0.9028], ["C", "4c", 0.3515, 0.25, 0.097], ["N", "4c", 0.013, 0.25, 0.8795], ["N", "4c", 0.2204, 0.25, 0.3302], ["N", "4c", 0.2598, 0.25, 0.0622], ["N", "4c", 0.4448, 0.25, 0.1298]], "relaxed_in": "r²SCAN", "starting_structure": "a measured one from the Crystallography Open Database"}, "values": {"electronic_permittivity": 4.49, "refractive_index": 2.12, "principal_refractive_indices": [2.085, 2.094, 2.176], "birefringence": 0.091, "reflectance_below_the_gap": 0.129, "electronic_polarisability_Å3_per_formula_unit": 21.7, "electronic_permittivity_tensor": [[4.74, 0, 0], [0, 4.39, 0], [0, 0, 4.35]], "born_charges_e": [{"site": "Sr1", "mean": 2.11, "tensor": [[2.42, 0, 0.04], [0, 1.92, 0], [0.42, 0, 2.0]]}, {"site": "Sr2", "mean": 2.08, "tensor": [[2.04, 0, -0.19], [0, 2.34, 0], [0.01, 0, 1.85]]}, {"site": "Sr3", "mean": 2.4, "tensor": [[2.41, 0, 0.19], [0, 2.3, 0], [-0.01, 0, 2.5]]}, {"site": "Sr4", "mean": 2.33, "tensor": [[2.29, 0, -0.18], [0, 2.56, 0], [-0.02, 0, 2.15]]}, {"site": "C", "mean": 1.22, "tensor": [[3.48, 0, 1.73], [0, -0.37, 0], [2.08, 0, 0.56]]}, {"site": "N1", "mean": -3.08, "tensor": [[-3.15, 0, 0.46], [0, -3.16, 0], [-0.11, 0, -2.91]]}, {"site": "N2", "mean": -3.02, "tensor": [[-3.01, 0, -0.14], [0, -3.55, 0], [-0.18, 0, -2.49]]}, {"site": "N3", "mean": -2.04, "tensor": [[-3.19, 0, -0.75], [0, -0.9, 0], [-1.03, 0, -2.02]]}, {"site": "N4", "mean": -2.02, "tensor": [[-3.29, 0, -0.55], [0, -1.14, 0], [-1.04, 0, -1.63]]}]}, "ground_state": {"method": "r²SCAN", "program": "dft", "energy_above_hull_meV_per_atom": 0, "magnetic_order": "none"}, "run_times": {"this_property": ["HSE06 single point (36 atoms, 8 k-points): 29 s on 16 vCPUs (AMD EPYC).", "HSE06 DFPT permittivity and Born charges with their ground state (36 atoms, 8 k-points, further k-points of its own for the field's response): 3.5 min on 32 vCPUs (AMD EPYC).", "Together these used 2.0 vCPU-hours."]}}